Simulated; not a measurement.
{"formula": "La4Rh2Au5", "space_group": "P2/m", "property": "Bader charges", "method": {"name": "r²SCAN, with Bader's analysis of the density", "program": "our DFT code", "known_error": "In our tests on over 100 crystals, our DFT code's and VASP's mean charges of an element differed by 0.01 e in the median, and by about 0.3 e at most, in perchlorates, where our DFT code's match a calculation with all the electrons."}, "notes": ["Sites are numbered by element in the order of the structure's list, and are given only where an element's atoms differ by 0.05 e or more.", "A Bader charge is not an oxidation state: in a salt it's usually smaller, and in an alloy it also counts how the atoms share the space.", "Our own script averages the atoms' charges, and gives any maximum of the density on a bond between two like atoms of a non-metal or metalloid to those atoms.", "Electrons between the atoms, as in an electride, count as an atom's unless the density has a maximum there.", "The values leave out spin–orbit coupling."], "values": {"mean_charges_e": {"La": 1.57, "Rh": -0.98, "Au": -0.86}, "charges_of_unlike_sites_e": {"Au1": -0.7, "Au2": -0.95, "Au3": -0.85}, "mean_basin_volumes_Å3": {"La": 21.4, "Rh": 21.9, "Au": 27.5}}, "structure": {"cell": {"a": 7.381, "b": 3.946, "c": 9.179, "beta": 92.68}, "sites": [["La", "2m", 0.2621, 0, 0.607], ["La", "2m", 0.2891, 0, 0.1531], ["Rh", "2n", 0.4553, 0.5, 0.3557], ["Au", "1b", 0, 0.5, 0], ["Au", "2n", 0.0746, 0.5, 0.3562], ["Au", "2n", 0.344, 0.5, 0.8859]], "relaxed_in": "r²SCAN", "starting_structure": "a calculated one from the Alexandria database"}, "ground_state": {"method": "r²SCAN", "program": "our DFT code", "energy_above_hull_meV_per_atom": 19, "magnetic_order": "none"}, "run_times": {"this_property": ["Our DFT code, r²SCAN single point with Bader charges (11 atoms, 320 k-points): 20 s on 16 vCPUs (AMD EPYC)."]}}